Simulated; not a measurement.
{"series": "Sharp joins of Cu and TiN", "what_changes": "their faces or their orientation, and with those the strains of the match", "about": "These values are gathered from the members' own records, and the series may have further members that aren't given here. A pair of members is compared in the methods that have both. The methods disagree on it if two put it in opposite orders, each by more than any stated margin, and it's otherwise too close to tell if one is within that margin. Signs are counted likewise. A percentage is null where the mean size is within the margin. Agreement between methods doesn't show that they're right.", "quantities": [{"quantity": "the specific resistance at 300 K, in fΩ m²", "methods_and_checks": ["Landauer transmission at zero bias between perfect leads, by plane-wave DFT, with every method on one structure. The value is 1/G − (1/G₁ + 1/G₂)/2, where G₁ and G₂ are the ballistic conductances of the two leads alone. This method missed its lab check. On sharp joins of 27 pairs of elemental metals, the main method differed from the resistances measured in cold, mostly sputtered multilayers by a factor of 1.8 on average, with 16 too high, and several off by over threefold. A magnet counted by a quarter of the sum of its two spins' resistances. Without the 4 pairs that mix most in those samples the mean factor was 1.6. Where two pairs' measurements differ by over 75%, it ordered them rightly 83% of the time. Through a layer of h-BN it was many orders of magnitude under the one measurement, whose transferred sheet may not have been in clean contact. We found no usable measurement for a conducting liner, a residue or a compound's join."], "members": [{"member": "N-terminated TiN(111) | Cu(111)", "note": "9:13 cells of TiN:Cu, with their closest rows of metal atoms 14° apart and strains of up to 0.8%. Other forms, in r²SCAN: 1.72 (0.02 J/m² higher).", "r²SCAN": 1.73, "PBEsol": 1.53, "LAK": 1.83}, {"member": "Ti-terminated TiN(111) | Cu(111)", "note": "9:13 cells of TiN:Cu, with their closest rows of metal atoms 14° apart and strains of up to 0.8%. Other forms, in r²SCAN: 1.49 (0.01 J/m² higher).", "r²SCAN": 1.45, "PBEsol": 1.51, "LAK": 1.43}, {"member": "TiN(001) | Cu(111)", "note": "3:5 cells of TiN:Cu, with their closest rows of metal atoms 14° apart and strains of up to 1.7%. Other forms, in r²SCAN: 1.6 (0.03 J/m² higher).", "r²SCAN": 1.51, "PBEsol": 1.48, "LAK": 1.51}], "agreement": {"margin": 0.02, "all methods": {"on_each_member's_sign": {"agree": 3, "disagree": 0}, "on_each_pair's_order": {"agree": 1, "disagree": 1, "too_close_to_tell": 1}}, "PBEsol against r²SCAN": {"on_each_member's_sign": {"agree": 3, "disagree": 0}, "on_each_pair's_order": {"agree": 1, "disagree": 1, "too_close_to_tell": 1}, "mean_difference": -0.0567, "mean_absolute_difference_as_percent_of_the_mean_size": 6.2, "mean_absolute_difference_in_changes_between_members_as_percent_of_their_mean_size": 92.9}, "LAK against r²SCAN": {"on_each_member's_sign": {"agree": 3, "disagree": 0}, "on_each_pair's_order": {"agree": 3, "disagree": 0}, "mean_difference": 0.0267, "mean_absolute_difference_as_percent_of_the_mean_size": 2.6, "mean_absolute_difference_in_changes_between_members_as_percent_of_their_mean_size": 42.9}}}, {"quantity": "the work of adhesion (the least, where several interfaces were parted), in J/m²", "methods_and_checks": ["Plane-wave DFT, at 0 K, with the other methods as single points. Works of adhesion missed our lab check, on 12 similar pairs, nearly all with Cu. Clean cells at 0 K differed from the measurements, most of which were made hot, by 99% of their size on average (10 too high)."], "members": [{"member": "N-terminated TiN(111) | Cu(111)", "note": "9:13 cells of TiN:Cu, with their closest rows of metal atoms 14° apart and strains of up to 0.8%.", "r²SCAN": 1.87, "PBEsol": 2.2, "RPBE": 0.97}, {"member": "Ti-terminated TiN(111) | Cu(111)", "note": "9:13 cells of TiN:Cu, with their closest rows of metal atoms 14° apart and strains of up to 0.8%.", "r²SCAN": 3.71, "PBEsol": 3.91, "RPBE": 3.04}, {"member": "TiN(001) | Cu(111)", "note": "3:5 cells of TiN:Cu, with their closest rows of metal atoms 14° apart and strains of up to 1.7%.", "r²SCAN": 1.32, "PBEsol": 1.43, "RPBE": 0.7}], "agreement": {"margin": 0.05, "all methods": {"on_each_member's_sign": {"agree": 3, "disagree": 0}, "on_each_pair's_order": {"agree": 3, "disagree": 0}}, "PBEsol against r²SCAN": {"on_each_member's_sign": {"agree": 3, "disagree": 0}, "on_each_pair's_order": {"agree": 3, "disagree": 0}, "mean_difference": 0.213, "mean_absolute_difference_as_percent_of_the_mean_size": 9.3, "mean_absolute_difference_in_changes_between_members_as_percent_of_their_mean_size": 9.2}, "RPBE against r²SCAN": {"on_each_member's_sign": {"agree": 3, "disagree": 0}, "on_each_pair's_order": {"agree": 3, "disagree": 0}, "mean_difference": -0.73, "mean_absolute_difference_as_percent_of_the_mean_size": 31.7, "mean_absolute_difference_in_changes_between_members_as_percent_of_their_mean_size": 11.7}}}]}